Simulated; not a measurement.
{"formula": "CrMoO4", "space_group": "Cmm2", "property": "relaxed structure and formation energy", "method": {"name": "r²SCAN", "program": "dft", "known_error": "On oxides and halides in our tests, it missed measured formation enthalpies by 0.07 eV per atom and volumes by 1% on average. Its competing phases and elements may have used any of our builds. Put on one zero, their energies agreed within 0.13 meV per atom in nine of ten, but about one magnetic run in fifty ended in another state."}, "notes": ["A learned potential took the relaxation's first steps, and DFT finished it. No distortion of lower symmetry was looked for, except any that an order of spins or orbitals brings, so the crystal may be unstable against one.", "The hull is built from a list of measured and predicted phases of these elements, in the same method. Most of those were relaxed by a learned potential and then loosely by DFT, which in a few left the potential's cell as it was.", "In our tests the cohesive energies of 22 transition metals missed by 0.4 eV per atom on average, and a compound carries its elements' errors in proportion.", "A label such as Cr1 counts that element's sites, in the structure's order.", "Its gap is called direct or indirect in the zone of the magnetic cell, which is twice as large as the crystal's primitive cell and folds its bands.", "r²SCAN can choose the wrong magnetic order, or give one to a crystal that really has none."], "caution": "Some of these results are doubtful; see the notes after them.", "values": {"formation_energy_eV_per_atom": -2.246, "energy_above_hull_meV_per_atom": 17, "cohesive_energy_eV_per_atom": 5.66, "band_gap_eV": 0.76, "gap_is_direct": false, "least_direct_gap_eV": 0.85, "density_g_per_cm3": 5.65, "volume_Å3_per_atom": 10.38, "magnetic_order": "antiferromagnetic", "kind_of_order_is_decided_in_this_method": true, "net_moment_μB_per_formula_unit": 0.0, "dimensions_of_bonding": 3, "is_polar": false, "nearest_neighbours_Å": {"Cr–O": 1.9, "Mo–O": 1.9}, "neighbours": {"Cr1": "6 O (2 at 1.90 and 4 at 1.95 Å) [CrO₆ octahedron, angles 85 to 95°]", "Cr2": "6 O (4 at 1.96 and 2 at 2.04 Å) [CrO₆ octahedron, angles 84 to 95°]", "Mo1 and Mo2": "6 O at 1.90 to 2.03 Å [MoO₆ octahedron, angles 80 to 95°]", "O1 and O2": "1 Mo at 1.90 to 1.91 Å and 2 Cr at 1.95 to 1.96 Å", "O3 and O4": "1 Cr at 1.90 to 2.04 Å and 2 Mo at 1.97 to 2.03 Å"}, "shortest_distances_of_other_pairs_Å": {"Mo–Mo": 2.67, "Cr–Cr": 2.87, "Cr–Mo": 3.49}, "lowest_mixture_of_other_formulas": [{"formula": "Cr2O3", "space_group": "R-3c", "share_of_atoms": 0.417, "formation_energy_eV_per_atom": -2.435, "structure_is_from": "the Materials Project"}, {"formula": "Mo4O11", "space_group": "P2_1/c", "share_of_atoms": 0.417, "formation_energy_eV_per_atom": -2.113, "structure_is_from": "OQMD"}, {"formula": "MoO2", "space_group": "P2_1/c", "share_of_atoms": 0.167, "formation_energy_eV_per_atom": -2.11, "structure_is_from": "the Materials Project"}], "energy_above_that_mixture_meV_per_atom": 1}, "structure": {"cell": {"a": 6.454, "b": 6.693, "c": 5.769}, "sites": [["Cr", "2a", 0, 0, 0], ["Cr", "2a", 0, 0, 0.497], ["Mo", "2b", 0, 0.5, 0.23], ["Mo", "2b", 0, 0.5, 0.7672], ["O", "4d", 0.2039, 0, 0.7496], ["O", "4d", 0.2053, 0, 0.2472], ["O", "4e", 0, 0.2835, 0.9985], ["O", "4e", 0, 0.3051, 0.4984]], "relaxed_in": "r²SCAN", "before_relaxation": {"source": "a calculated one from the Materials Project", "space_group": "Cmmm", "cell": {"a": 6.445, "b": 6.665, "c": 2.912}, "sites": [["Cr", "2a", 0, 0, 0], ["Mo", "2c", 0.5, 0, 0.5], ["O", "4h", 0.2041, 0, 0.5], ["O", "4i", 0, 0.2948, 0]]}}, "notes_on_the_results": {"notes": ["The crystal's structure is within 0.1 Å of space group Cmmm.", "The crystal's relaxation began in space group Cmmm with 6 atoms in the primitive cell, and didn't keep that symmetry.", "Through its 6 O, each Cr shares edges with 2 Cr, and corners with 8 Mo. Through its 6 O, each Mo shares edges with 2 Mo, and corners with 8 Cr.", "The formation energy is relative to antiferromagnetic bcc Cr, bcc Mo and O₂ molecules.", "The crystal lies 17 meV per atom above another structure of this formula, one from our own calculations in space group C2/m. That structure has a formation energy of −2.263 eV per atom and 10.3 Å³ per atom, and is listed with 12 atoms in its primitive cell. On its own mesh of k-points, that structure's gap is 0.9 eV in r²SCAN (a full calculation may find another magnetic order, and a gap that differs by about 1 eV).", "The pattern of the opposed spins is in doubt, since the order that was lowest in rougher runs seems to lack a change of structure by which the ground state gained.", "Against the structure on which the magnetic orders were first compared, the lowest one's relaxation shifts atoms by up to 0.11 Å.", "Without a U, the gap in r²SCAN of a compound with moments on an open d shell can be several times too narrow."]}, "run_times": {"relaxation_and_ground_state": ["r²SCAN single point, 37 runs: from 3 s (6 atoms, 128 k-points, spin-polarised) to 67 s (12 atoms, 768 k-points, spin-polarised) on 4 vCPUs, summing to 11 min.", "r²SCAN relaxation, 6 runs (spin-polarised): from 18 s (6 atoms, 576 k-points, 6 steps) to 2.7 min (24 atoms, 144 k-points, 13 steps) on 4 vCPUs, summing to 7.0 min.", "r²SCAN relaxation, 4 runs (spin-polarised): from 4 s (24 atoms, 75 k-points, 4 steps) to 5 s (12 atoms, 288 k-points, 8 steps) on one H100 GPU, summing to 18 s.", "r²SCAN relaxation, 2 runs (24 atoms, 384 k-points, spin-polarised, 2 steps): 26 to 65 s each on 16 vCPUs.", "r²SCAN single point (6 atoms, 448 k-points, spin-polarised, light settings): 23 s on 4 vCPUs (Intel Xeon Platinum 8259CL).", "r²SCAN single point with band energies, 2 runs (24 atoms, 384 k-points, spin-polarised): 32 s (bands at 18 k-points) and 73 s (bands at 103 k-points) on 16 vCPUs (Intel Xeon).", "Together these used 2.1 vCPU-hours and 18 s of an H100."]}}